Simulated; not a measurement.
{"formula": "CsYFeCl6", "space_group": "C2", "property": "magnetic ground state among collinear orders", "method": {"name": "r²SCAN+U+rVV10 (U = 2.5 eV on Fe)", "program": "dft", "known_error": "On oxides and halides with a U in our tests, it told rightly whether a magnet has a net moment or is an antiferromagnet in 158 of 184, missed measured ordered moments by 0.3 μB on average, and gave an order to 10 of 11 that really have none. Its competing phases and elements may have used any of our builds. Put on one zero, their energies agreed within 0.13 meV per atom in nine of ten, but about one magnetic run in fifty ended in another state."}, "notes": ["The moments are spins alone, and a site's is that within a sphere whose radius is about 0.4 of its atom's shortest bond.", "A label such as Cl1 counts that element's sites, in the structure's order.", "The crystal's structure is within 0.1 Å of space group P312.", "In our tests on five chlorides and bromides, the gap in r²SCAN with a U was up to 1.5 eV too narrow.", "With a U, an order of the d orbitals can distort a crystal far more than it really does."], "caution": "Some of these results are doubtful; see the notes after them.", "values": {"magnetic_order": "ferromagnetic", "kind_of_order_is_decided_in_this_method": false, "net_moment_μB_per_formula_unit": 4.0, "magnetisation_T": 0.16, "site_moments_μB": {"Fe": 3.63, "Cl1": 0.03, "Cl2": 0.03}, "list_of_orders": [{"order": "spins opposed in half of the Fe–Fe pairs at 6.64 Å and none at 7.71 Å", "energy_meV_per_magnetic_atom": -0.2}, {"order": "spins opposed in half of the Fe–Fe pairs at 6.64 Å and all at 7.71 Å", "energy_meV_per_magnetic_atom": -0.1}, {"order": "spins opposed in all of the Fe–Fe pairs at 6.64 Å and all at 7.71 Å", "energy_meV_per_magnetic_atom": -0.1}, {"order": "spins opposed in all of the Fe–Fe pairs at 6.64 Å and none at 7.71 Å", "energy_meV_per_magnetic_atom": -0.1}, {"order": "parallel spins", "energy_meV_per_magnetic_atom": 0}]}, "structure": {"cell": {"a": 6.659, "b": 11.499, "c": 7.714, "beta": 90.46}, "sites": [["Cs", "2a", 0, 0, 0], ["Y", "2b", 0, 0.3319, 0.5], ["Fe", "2b", 0, 0.6678, 0.5], ["Cl", "4c", 0.1311, 0.509, 0.6881], ["Cl", "4c", 0.1723, 0.8131, 0.6883], ["Cl", "4c", 0.1978, 0.1835, 0.6952]], "relaxed_in": "r²SCAN+U+rVV10 (U = 2.5 eV on Fe)", "starting_structure": "a calculated one from the Alexandria database"}, "ground_state": {"method": "r²SCAN+U+rVV10", "program": "dft", "energy_above_hull_meV_per_atom": 50}, "notes_on_the_results": {"notes": ["By their coarse meshes of k-points, the list's energies can be several meV off.", "The lowest orders that were compared lie within 1 meV per magnetic atom of each other, so in this method the crystal would order only below about 10 K, if at all, unless other pairs of spins couple more strongly.", "The crystal's relaxation began in space group P312 with 9 atoms in the primitive cell, and didn't keep that symmetry.", "The magnetic order is undecided, since the lowest states are too close to rank with confidence. One of them has opposed spins and no net moment, and the values are for another.", "No state is clearly lower than this one, of those found from seven collinear starts. The list's distances and energies, per Fe, are from rougher runs with fewer k-points, on the structure relaxed from parallel spins. With the full k-points, and relaxed only where that promised a gain, the best other state lies 0.1 meV per Fe lower. That is so slight that parallel spins are shown by convention. The gap depends on the order: in r²SCAN+U+rVV10 and on the same k-points, another state, with opposed spins and no net moment, has a gap that is 0.06 eV wider. The list leaves out further states, from 0.0 up.", "The electrons with a U may settle in several states, and this is the lowest that a search found in this cell. The orbitals with a U have less symmetry than the starting structure, and the atoms were free to follow. A run that starts from free atoms' orbitals, with high parallel spins, ends instead in another insulating state. That lies 4 meV per atom above the lowest state that a search of the orbitals finds, with both on a starting guess that a learned potential had relaxed and DFT hadn't."]}}